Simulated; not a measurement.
{"formula": "Rb2PO3", "space_group": "C2/m", "property": "refractive index and optical absorption", "method": {"name": "r²SCAN by independent particles, moved to HSE06's gap, without excitons, local fields, phonons or spin–orbit coupling", "program": "dft", "known_error": "In our tests on 54 crystals with direct gaps over 1.2 eV, it missed the refractive index measured below the gap by 3% on average, while Abbe numbers were about a quarter too high, and absorption near the edge was often only half the measured."}, "notes": ["Coordinates of k are in the reciprocal axes of the conventional cell.", "The remaining notes are on the crystal's structure and ground state.", "The gap in r²SCAN is typically 20 to 30% too narrow, by our tests."], "values": {"refractive_index_at_long_wavelengths": 1.58, "electronic_permittivity": 2.48, "refractive_index_at_589_nm": 1.59, "refractive_index_at_589_nm_by_polarisation": {"at 6° from a": 1.58, "along b": 1.59, "nearly perpendicular to the ab plane": 1.6}, "birefringence_at_long_wavelengths": 0.011, "birefringence_at_589_nm": 0.014, "abbe_number": 55, "onset_of_direct_absorption_at_1_per_μm_eV": 5.7, "onset_above_band_gap_eV": 0.3, "onset_of_direct_absorption_at_10_per_μm_eV": 7.32, "direct_absorption_at_589_nm_per_μm": 0, "efficiency_of_an_ideal_solar_cell_0.5_μm_thick_by_direct_absorption_percent": 0.0}, "structure": {"cell": {"a": 6.657, "b": 10.347, "c": 7.488, "beta": 111.26}, "sites": [["Rb", "4g", 0, 0.16, 0], ["Rb", "4h", 0, 0.2955, 0.5], ["P", "4i", 0.4332, 0, 0.8411], ["O", "4i", 0.3707, 0, 0.2221], ["O", "8j", 0.2022, 0.3761, 0.223]], "relaxed_in": "r²SCAN", "starting_structure": "a calculated one, made by putting other elements into a structure from the Materials Project or the Crystallography Open Database and relaxing it with the learned potential PET-OMat"}, "ground_state": {"method": "r²SCAN", "program": "dft", "energy_above_hull_meV_per_atom": 39, "magnetic_order": "none"}, "notes_on_the_results": {"notes": ["Every transition is moved up by 0.85 eV, which makes the least direct gap 5.70 eV, as in HSE06. The band gap in HSE06 is 5.40 eV, and without phonons nothing is absorbed between the two.", "The transition across r²SCAN's least direct gap, at a point near k = (0, 0, 0.4), is allowed: its Kane energy 2|p|²/m is 1.74 eV, as a mean over polarisations.", "Some polarisation reaches 1 per μm at 5.70 eV, and at 5.95 eV all of them do, a spread of 0.25 eV. The first polarisation lies perpendicular to the ab plane and the last along a, 90° apart.", "Up to 13 eV, the mean ε₂, smoothed by 0.1 eV, has 6 peaks, of which the lowest in energy and the most prominent are 0.46 at 6.4 eV, 2.3 at 9.1 eV, 2.4 at 10.1 eV and 2.0 at 12.1 eV.", "The onsets share the error of HSE06's gap. In our tests on crystals other than halides to which it gave 4 to 6 eV, HSE06 missed 14 measured band gaps by 0.4 eV on average, nearly always too narrow, and 28 edges of absorption by as much, either way."]}, "run_times": {"this_property": ["HSE06 single point with band energies (12 atoms, 3×3×3 k-mesh, bands at 7 k-points): 12 s on 16 vCPUs (Intel Xeon).", "r²SCAN single point with independent-particle optics (12 atoms, 84 k-points, 88 bands, k·p interpolation between the k-points): 60 s on 4 vCPUs (Intel Xeon).", "r²SCAN single point with independent-particle optics (12 atoms, 84 k-points, 1 k-point for the optics, 28 empty bands): 28 s on 4 vCPUs (Intel Xeon).", "Together these used 9.1 vCPU-minutes."]}}